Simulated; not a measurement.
{"formula": "CsPbBr3", "space_group": "Pnma", "property": "relaxed structure and ground state", "method": {"name": "PBE0", "program": "dft", "in_general": "The crystal is relaxed with density functional theory in a plane-wave PAW code, using PBE0, a hybrid functional with a quarter of exact exchange, with spin. DFT starts from a learned potential's guess (PET-MAD or PET-OMat) where that lies near the starting structure, and from the starting structure too where the guess goes far. A few collinear magnetic orders are tried wherever a moment survives, and the relaxation keeps the starting symmetry unless such an order lowers it. All this is at 0 K, for perfectly ordered crystals, without zero-point energy, spin–orbit coupling, a Hubbard U or long-range dispersion forces. Here r²SCAN relaxes each crystal first and searches its magnetic orders. PBE0 then relaxes it again on a coarser k-mesh, and its energy is corrected to the usual mesh by the change that r²SCAN shows between the two. In HSE06, where we tested it, that leaves an error of about 2 meV per atom in an insulator, and up to 20 in a metal. Where both functionals give a crystal no moments and a gap of over 0.15 eV, and r²SCAN shows that the coarser mesh displaces its structure, that is corrected in the same way.", "caveats": ["Spin–orbit coupling, which is left out, may narrow this gap. In our tests on 186 insulators with lead, pooled over methods from PBE and r²SCAN to hybrids and G₀W₀, it took 0.3 eV off the gap in the median, and up to 1.4."]}, "values": {"volume_Å3_per_atom": 41.14, "density_g_per_cm3": 4.68, "formation_energy_eV_per_atom": -1.439, "band_gap_eV": 3.38, "least_direct_gap_eV": 3.38, "magnetic_order": "none"}, "structure": {"cell": {"a": 8.486, "b": 11.831, "c": 8.196}, "sites": [["Cs", "4c", 0.0579, 0.25, 0.4838], ["Pb", "4a", 0, 0, 0], ["Br", "4c", 0.4854, 0.25, 0.5725], ["Br", "8d", 0.2058, 0.538, 0.703]], "relaxed_in": "PBE0", "starting_structure": "a measured one from the Crystallography Open Database", "before_relaxation": {"space_group": "Pnma", "cell": {"a": 8.244, "b": 11.735, "c": 8.198}, "sites": [["Cs", "4c", 0.031, 0.25, 0.493], ["Pb", "4a", 0, 0, 0], ["Br", "4c", 0.4963, 0.25, 0.5455], ["Br", "8d", 0.2065, 0.5239, 0.7061]]}}, "measured": ["Measured at an unlisted temperature: a = 8.244 Å, b = 11.735 Å and c = 8.198 Å (Stoumpos et al., Crystal Growth & Design, 2013; COD 4510745). The relaxed volume is 3.8% larger. In the measured cell, the relaxed fractional coordinates put every atom within 0.24 Å of its measured place."], "notes_on_the_results": {"notes": ["Relaxed CsPbBr₃: space group Pnma, 20 atoms in the primitive cell, 41.14 Å³ per atom, 4.68 g/cm³", "Neighbours: Cs has 8 Br at 3.69 to 4.05 Å [1 more Br at 4.60 Å]. Pb has 6 Br (2 at 3.02 and 4 at 3.03 Å) [PbBr₆ octahedron]. Br1 has 2 Pb at 3.02 Å (157° apart) and 2 Cs at 3.69 and 3.70 Å. Br2 has 2 Pb at 3.03 Å (153° apart) and 3 Cs (1 at 3.69, 1 at 3.95 and 1 at 4.05 Å).", "DFT ends in this structure both from the starting structure and from a learned potential's guess.", "Formation energy: −1.439 eV per atom, from bcc Cs (space group Im-3m), fcc Pb (space group Fm-3m) and solid Br₂ (space group Cmce).", "Magnetism: no moments.", "r²SCAN had relaxed the crystal to 40.55 Å³ per atom.", "Band gap (PBE0): 3.38 eV, direct, at Γ. Spin–orbit coupling, which is left out, may narrow this gap. In our tests on 186 insulators with lead, pooled over methods from PBE and r²SCAN to hybrids and G₀W₀, it took 0.3 eV off the gap in the median, and up to 1.4. On this structure r²SCAN's gap is 2.45 eV, and direct."]}, "run_times": {"this_calculation": ["r²SCAN single point, 3 runs (20 atoms): from 8 s (8 k-points) to 44 s (18 k-points, spin-polarised) on 4 vCPUs (AMD EPYC), summing to 94 s.", "r²SCAN single point (20 atoms, 72 k-points): 9 s on 16 vCPUs (AMD EPYC).", "r²SCAN relaxation, 2 runs (20 atoms): 37 s (18 k-points, 8 steps) and 43 s (72 k-points, 3 steps) on 16 vCPUs.", "r²SCAN relaxation (20 atoms, 8 k-points, 7 steps): 66 s on 4 vCPUs (AMD EPYC).", "PBE0 relaxation (20 atoms, 8 k-points, 6 steps): 8.3 min on 16 vCPUs (AMD EPYC).", "r²SCAN single point with band energies (20 atoms, 18 k-points, bands at 47 k-points): 28 s on 16 vCPUs (Intel Xeon).", "r²SCAN single point with band energies (20 atoms, 18 k-points, bands at 4 k-points): 15 s on 4 vCPUs (AMD EPYC).", "PBE0 single point (20 atoms, 8 k-points): 87 s on 32 vCPUs (Intel Xeon).", "Together these used 3.7 vCPU-hours."]}}